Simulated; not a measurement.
{"film": "amorphous InGaZnO₄", "defect": "an oxygen vacancy", "series": "Oxygen vacancies in amorphous InGaZnO₄, from site to site", "method": "Plane-wave PAW DFT in our DFT code, at the one k-point (¼, ¼, ¼) and at the film's own fixed lattice. r²SCAN found the structures, with the middle of a smooth cutoff at 330 eV in the searches and then at 540 eV. HSE06, DD-PBE0 and HISS are single points at those structures, at 510 eV. DD-PBE0 has 1/ε∞ = 0.276 of exact exchange, by the film's calculated ε∞, and HISS is a double range-separated hybrid. An even number of electrons was relaxed without spin, and then tested for a lower magnetic state in r²SCAN, but in the hybrids only at saddles with a narrow gap. \"HSE06, relaxed\" is no single point, but has each structure converged again in HSE06. At each charge DFT relaxed starting structures about the site, and for a full shell that stayed there a learned potential proposed more. The lowest form at the site was taken, which needn't be the lowest in the cell. Where hops were searched, it then settled, step by step, into any lower minimum that it reaches with its electrons kept, either over less than 0.2 eV or, if that minimum is no hop away, by a way no higher than its lowest hop. Values are for the settled form unless they say otherwise. A vacancy lies at that O site of the perfect film which is left over when all O are matched to those by the least movement, so it can move while trapped electrons stay on some of the same metals. An ionised one often settles at another site, and its main level then includes that move. Annealing, which wasn't done, would let an ionised one find lower sites and the glass close up further about it, and so raise its levels. A formation energy has the Fermi level at the conduction edge, counts O from ½O₂ and H from ½H₂ at rest, and has Kumagai and Oba's correction for a charge's images. A level (q/q′) is the Fermi level at which those charges tie. Levels are counted from the same method's conduction edge in the perfect cell, with its atoms at rest, so a negative one is in the gap and a positive one in the band. That edge is at Γ, from a 2×2×2 mesh. Electrons that spread over more than a quarter of the atoms are the band's, and give no value. Atoms' shares and charges, lengths and harmonic wavenumbers are r²SCAN's. A free energy adds the ideal gas and three modes for each atom that comes or goes, and no other change in the film's vibrations or edges. To see whether the glass itself had relaxed, each full shell's form was undone, with any missing O put back in the best of up to 25 holes. A form one hop away wasn't, and may include such a gain. It's the end of one of the lowest few hops, and others may end lower. In, Ga and Zn count as bonded to O within 2.65, 2.35 and 2.5 Å, and to H within 2.45, 2.2 and 2.25. A bond to O is broken or made if it passes that by 0.15 Å on both sides. Coordinates are in Å from the O, the vacant site, the H or the middle of two H.", "film's_making": "The film is modelled by 8 cubic, periodic and stoichiometric cells of 168 atoms, with no surface and no hydrogen of their own. A learned potential cooled each from a melt, at 10 K/ps from 1,900 to 700 K, at no pressure. r²SCAN relaxed the cells to zero pressure, though a cube keeps a shear stress of about 1 GPa, and aged them: it put a vacancy (neutral, and +2) or a proton at each O, or a hydride beside each metal atom, relaxed, undid that and relaxed again, and kept any form that was over 0.04 eV lower with no O–O or metal–metal bond. A wider search can still find lower ones. A sputtered or ALD film isn't made so, and its structure may differ.", "known_errors": "At 34 sites r²SCAN's search was repeated with twice the effort and another seed. Of their 60 forms, 49 kept their energy within 0.05 eV. Seven came out lower, by up to 0.4 eV (about 30% of r²SCAN's gap), and four higher, by up to 0.75. Forms in five compositions were relaxed again in cells eight times as large, in r²SCAN at the lower cutoff and with no new search. Some bare vacancies then gave their electrons to the band, and fell by 0.4 to 1.5 eV (30% of r²SCAN's gap or more), so the small cell can hold forms that a film wouldn't. They were all three neutral ones whose filled level lay within 0.3 eV of the conduction edge, three of 13 from there to 0.7, and seven of nine at +1 within 0.6, but none of 13 deeper forms. With electrons kept at the defect, 39 levels moved by 0.05 eV (root mean square; 4% of that gap), and 81 formation energies by 0.06, but 20 others, in which more than five atoms move over 0.5 Å, by 0.18 (15%). At the same structures, 16 r²SCAN levels differed in VASP by 0.04 eV, and 40 formation energies by 0.07 (root mean squares; 3 and 5% of the gap). From each method's conduction edge, 29 levels lay on average 0.57 eV higher in r²SCAN than in the RPA with G₀W₀'s edge, and 0.40 higher in HSE06 (19 and 14% of G₀W₀'s gap). DD-PBE0's and HISS's differed from the RPA's by 2 and 5% of it (root mean squares), though their gaps are 17% wider. Where the ionised vacancy barely stays at its site, how far it settles depends on the search. ", "lab_check": "We found no measured thermodynamic level or formation energy of this defect in an amorphous film, so those and their trends with composition are unchecked. In crystalline ZnO, each method makes the vacancy deep, with no stable +1 charge, as is observed. Its filled level's depth there was 32% (1.0 eV) less than its absorption peak's energy in HSE06, which misses our bar of 0.8 eV, and 9 to 11% less in DD-PBE0 and HISS. With no bar set, 53 neutral vacancies' filled levels in amorphous InGaZnO₄ were compared with the mean optical depths of states in two sorts of transistor, which were put down to vacancies only by comparison with DFT. On average HSE06's were 17 and 31% too shallow, DD-PBE0's 36 and 13% too deep, and HISS's within 15%. HSE06's gap of amorphous InGaZnO₄ is 21% under measured ones, and DD-PBE0's and HISS's are 8 to 9% over.", "cell": {"atoms": "In24 Ga24 Zn24 O96", "side_Å": 12.93, "film's_density_g/cm³": 5.84}, "site": "cell 1, site 162 (In2Zn), an O that was chosen at random, apart from its cell's others, but its defect then led to a lower form of the cell, in which it needn't be a typical one", "that_O_in_the_perfect_film": {"its_metals_(and_how_many_O_each_has)": "Zn at 1.97 Å (4 O), In at 1.98 Å (5 O), In at 2.06 Å (5 O)", "Bader_charge_e": -1.27, "electron's_potential_energy_over_the_mean_at_O_eV": 0.72, "atoms_within_3.5_Å_xyz": "O 0.00 0.00 0.00; Zn -1.16 0.12 1.59; In 0.73 -1.38 -1.22; In -0.77 1.65 -0.98; O -2.05 1.61 0.71; O 0.41 2.94 0.24; O -0.11 -3.00 -0.20; O 1.94 0.11 -2.42; O -1.40 -1.72 2.29; O -0.60 1.40 3.01; O -2.44 1.15 -2.23"}, "cell's_gap_eV": {"r²SCAN": 0.92, "HSE06": 2.08, "DD-PBE0": 3.02, "HISS": 2.94, "HSE06, relaxed": 2.13}, "calculated_static_permittivity_in_the_correction": 13.1, "charges": [{"charge": "+2", "starting_structures": "26", "film's_change": {"furthest_move": "Ga by 1.35 Å", "move_over_0.5_Å": "1 Ga, 3 O and 1 Zn", "bonds_broken": "1 Ga–O and 1 Zn–O", "bonds_made": "1 In–O, 1 Ga–O and 1 Zn–O"}, "atoms_within_3.5_Å_xyz": "In 0.78 -1.30 -1.25; In -0.77 1.56 -1.20; O -1.92 0.83 0.37; O 0.85 0.51 -2.12; O -0.11 -2.56 0.02; O 0.37 2.70 0.19; Zn -1.84 0.18 2.14; O -1.50 -1.76 2.45; O 2.54 -2.24 -0.63; Zn -0.71 2.92 1.71", "formation_energy_eV": {"r²SCAN": 2.3, "HSE06": 2.56, "DD-PBE0": 3.39, "HISS": 3.52, "HSE06, relaxed": 2.64}, "of_which_the_images'_correction_in_r²SCAN_eV": 0.39, "a_lower_form_one_hop_away": {"hop": "the vacancy moves", "barrier_in_r²SCAN_eV": 0.93, "formation_energy_eV": {"r²SCAN": 2.04, "HSE06": 2.36, "DD-PBE0": 3.24, "HISS": 3.53, "HSE06, relaxed": 2.45}, "notes": ["This site's list of hops leaves it out, as its search keeps only one for each place and each highest saddle.", "As an exception, this one was undone too, in r²SCAN at the lower cutoff, which showed no gain of the film's own of over 0.05 eV."]}}, {"charge": "+1", "starting_structures": "5, of which 3 gave electrons to the conduction band", "trapped_electrons": {"of_the_highest_filled_level": "In with 4 O has 22% (and gains 0.39 e), In with 4 O has 17% (and gains 0.30 e)", "closest_of_those_metals": "In–In at 2.93 Å, against 3.38 in the perfect film"}, "film's_change": {"furthest_move": "Zn by 0.94 Å", "move_over_0.5_Å": "2 Zn", "bonds_broken": "1 Zn–O", "bonds_made": "1 Ga–O and 2 Zn–O"}, "trapped_electrons'_Kohn–Sham_level_eV": {"r²SCAN": -1.17, "HSE06": -1.9, "DD-PBE0": -2.79, "HISS": -2.61, "HSE06, relaxed": -1.83}, "formation_energy_eV": {"r²SCAN": 2.24, "HSE06": 2.43, "DD-PBE0": 2.9, "HISS": 3.25, "HSE06, relaxed": 2.48}, "of_which_the_images'_correction_in_r²SCAN_eV": 0.14}, {"charge": "0", "starting_structures": "26, of which 3 gave electrons to the conduction band", "trapped_electrons": {"of_the_highest_filled_level": "In with 4 O has 22% (and gains 0.62 e), In with 4 O has 17% (and gains 0.48 e)", "closest_of_those_metals": "In–In at 2.70 Å, against 3.38 in the perfect film"}, "film's_change": {"furthest_move": "Zn by 0.94 Å", "move_over_0.5_Å": "2 Zn", "bonds_broken": "1 Zn–O", "bonds_made": "1 Ga–O and 2 Zn–O"}, "atoms_within_3.5_Å_xyz": "In -0.61 1.29 -1.02; In 0.57 -1.13 -1.22; O -1.92 1.32 0.67; O 0.46 2.69 0.25; O -0.18 -2.81 -0.19; Zn -1.92 0.15 2.16; O -1.42 -1.75 2.34; O 2.06 0.14 -2.54; O 2.45 -2.19 -0.68; Zn -0.84 2.91 1.63", "trapped_electrons'_Kohn–Sham_level_eV": {"r²SCAN": -0.79, "HSE06": -1.45, "DD-PBE0": -2.31, "HISS": -2.03, "HSE06, relaxed": -1.5}, "formation_energy_eV": {"r²SCAN": 1.63, "HSE06": 1.5, "DD-PBE0": 1.55, "HISS": 1.92, "HSE06, relaxed": 1.51}}], "level_(+2/0)_from_the_conduction_edge_eV": {"r²SCAN": -0.33, "HSE06": -0.53, "DD-PBE0": -0.92, "HISS": -0.8, "HSE06, relaxed": -0.56}, "that_level_with_the_lower_forms_one_hop_away_eV": {"r²SCAN": -0.2, "HSE06": -0.43, "DD-PBE0": -0.85, "HISS": -0.8, "HSE06, relaxed": -0.47}, "stable_charge_at_the_conduction_edge,_before_any_hop": {"r²SCAN": "0", "HSE06": "0", "DD-PBE0": "0", "HISS": "0", "HSE06, relaxed": "0"}, "those_methods_agree_on_it": true, "levels_with_every_charge_at_the_chosen_site_eV": {"(+2/+1)": {"r²SCAN": -0.07, "HSE06": -0.13, "DD-PBE0": -0.49, "HISS": -0.27, "HSE06, relaxed": -0.16}, "(+1/0)": {"r²SCAN": -0.6, "HSE06": -0.93, "DD-PBE0": -1.35, "HISS": -1.33, "HSE06, relaxed": -0.97}}, "correlation_energy_U_there,_the_second_electron's_level_less_the_first's_eV": {"r²SCAN": -0.53, "HSE06": -0.8, "DD-PBE0": -0.85, "HISS": -1.06, "HSE06, relaxed": -0.82}, "notes": ["Adding this defect and undoing it lowered the cell by 0.08 eV in r²SCAN, so the search began again from the lower cell, in which the chosen O may have moved, and all values are counted from that.", "At charge +2, the film doesn't go back once the defect is undone, but in r²SCAN stays 0.34 eV over where it began.", "At charge +1, the program warns of unconfirmed_state in HSE06, DD-PBE0, HISS and relaxed HSE06."], "note_on_the_runs": "A run of rough relaxations has up to four, with the time of all and the steps of the longest.", "run_times": ["rough r²SCAN relaxations of a search, in our DFT code, 17 runs (167 to 168 atoms): 51 to 1,082 s each on 4 vCPUs (AMD EPYC, Intel Xeon).", "relaxations with a learned potential, and not DFT, 4 runs (167 atoms): 3 to 6 s each on one shared H100.", "rough r²SCAN relaxations of a search, in our DFT code, 55 runs (167 to 168 atoms): 33 to 668 s each on 8 vCPUs (AMD EPYC, Intel Xeon).", "r²SCAN relaxation and single point, in our DFT code, 8 runs (167 to 168 atoms): 171 to 508 s each on 8 vCPUs (AMD EPYC, Intel Xeon).", "single points in HSE06, DD-PBE0, HISS, with the search for lower states, in our DFT code, 4 runs (167 to 168 atoms): 38 to 209 s each on one H200.", "HSE06 relaxation and single point, in our DFT code, 4 runs (167 to 168 atoms): 20 to 75 s each on one H200.", "the molecule O₂ in each method, in our DFT code (2 atoms): 231 s on 8 vCPUs (AMD EPYC).", "r²SCAN force constants by finite differences, in our DFT code (168 atoms): 186 s on 8 vCPUs (AMD EPYC).", "r²SCAN saddle search and single point, in our DFT code (167 atoms): 193 s on 8 vCPUs (AMD EPYC).", "single points in HSE06, DD-PBE0, HISS, with the search for lower states, in our DFT code (167 atoms): 46 s on one H100.", "HSE06 relaxation and single point, in our DFT code (167 atoms): 31 s on one H100.", "single points in r²SCAN, HSE06, DD-PBE0, HISS, with the search for lower states, in our DFT code (168 atoms): 125 s on one H200.", "single points in HSE06, with the search for lower states, in our DFT code (168 atoms): 37 s on one H200."]}